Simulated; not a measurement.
{"formula": "Hf2ZrPt4Sb4", "space_group": "I-42m", "property": "point defect", "of": {"defect": "Te on Sb's site", "site": ["Sb", "4c", 0, 0.5, 0]}, "method": {"name": "HSE06 supercell at one k-point, with the atoms held where r²SCAN left them after a search in PBEsol, and corrected for its size", "program": "VASP 6.6.1, with our DFT code for the band gap and the permittivities, and pydefect 0.10.1 for the correction"}, "notes": ["Charges from +1 to −1 were calculated, in a supercell of 55 atoms whose images lie 11.8 Å apart. There, at one mean-value k-point, away from Γ, VASP relaxed eleven defect structures with PBEsol, and then, with r²SCAN, the best at each charge that the defect held. A relaxation stops, often at its first step in the second functional, once it is predicted to gain under 4 meV more in the first or 8 meV in the second, and that gain is counted. One that runs out of steps may have up to 50 meV left. The size correction (after Kumagai and Oba) uses a static permittivity of 17.8 to 18.4 by axis. Of two sites it is on the one that is lowest at a charge of +1, by 0.30 eV in PBEsol. Its other charges were started only there, and on another site its levels may differ.", "Only the nearest neighbours are listed, so longer bonds may be left out.", "A shallow level's depth isn't the hybrid's own, since the model takes its mass and permittivity from the study in r²SCAN.", "The remaining notes are on the crystal's structure and ground state.", "The gap in r²SCAN is typically 20 to 30% too narrow, by our tests.", "With spin–orbit coupling a gap in r²SCAN is usually too narrow, so it needn't be nearer the real one than the gap without."], "caution": "Some of these results are doubtful; see the notes after them.", "structure": {"cell": {"a": 6.371, "c": 12.482}, "sites": [["Hf", "4d", 0, 0.5, 0.25], ["Zr", "2a", 0, 0, 0], ["Pt", "8i", 0.2358, 0.2358, 0.1321], ["Sb", "4c", 0, 0.5, 0], ["Sb", "4e", 0, 0, 0.2662]], "relaxed_in": "r²SCAN", "starting_structure": "a calculated one from the Open Quantum Materials Database"}, "values": {"host_band_gap_eV": 1.47, "stable_charges": [1, 0], "further_charges_may_be_stable": true, "transition_levels": [{"charges": "+1/0", "above_valence_band_eV": 1.44, "below_conduction_band_eV": 0.03, "kind": "shallow donor"}]}, "ground_state": {"method": "r²SCAN", "program": "our DFT code", "energy_above_hull_meV_per_atom": 0, "magnetic_order": "none"}, "notes_on_the_results": {"notes": ["VASP then ran HSE06 on two of the defect's structures and on the perfect cell, with the atoms held. Those are the states that were stable in r²SCAN or might become so, and the hybrid hasn't tested any other charge. The valence-band top is the perfect cell's highest level, moved by r²SCAN's step from its k-point to the true top, and the gap of 1.5 eV is HSE06's by our DFT code. These values leave out spin–orbit coupling, which narrows the ground state's gap by 0.15 eV.", "As the Fermi level rises through the gap, the defect's charge goes from +1 to 0. (+1/0) is shallow: no deeper state of its electron was found, and a hydrogen-like model with a calculated band mass of 0.71 free-electron masses binds it by roughly 0.029 eV. No negative state was found to be stable in the gap.", "Counting from the valence-band top, the study from r²SCAN's energies, in the same gap, has (+1/0) shallow, about 0.029 eV from the conduction-band bottom by a hydrogen-like model.", "At a charge of +1, it has 4 Pt at 2.81 Å, 2 Hf at 3.15 Å and 2 Zr at 3.22 Å, where Sb had 4 Pt at 2.79 Å, 2 Hf at 3.12 Å and 2 Zr at 3.19 Å.", "In HSE06 some of the charge is in a band at a charge of 0, so that state is left out.", "This method can miss carriers that trap themselves on low-spin Co in its oxides, so it may miss one on Pt here, and a shallow level may in truth be deep. At a charge of −1 the extra electrons spread widely from each of the search's usual starting structures that settled in PBEsol, whose conduction band lies too low. So four distorted starting structures were relaxed again at a k-point where that band lies 0.22 eV higher. None gave a settled structure with those electrons localised in the gap. A DX centre isn't ruled out.", "These further numbers aren't settled. A state at a charge of 0 isn't counted, since some of the charge is in a band. If it is counted, then by HSE06's own states, at +1 and 0, (+1/0) lies 0.05 eV below the conduction-band bottom. The energy of so spread an electron depends on the cell. At its one k-point, the perfect crystal's lowest empty level lies 0.25 eV above the conduction-band bottom, and the electron gains up to 0.10 eV by exchange with itself."], "on_the_method": {"known_error": "Twenty donors' levels were 0.13 eV from measured ones on average, but the eight deeper than 0.1 eV were 0.3 off and the worst 1.2."}}, "run_times": {"this_property": ["Our DFT code, r²SCAN single point (11 atoms, 36 k-points): 18 s on 4 vCPUs (Intel Xeon).", "Our DFT code, HSE06 single point with band energies (11 atoms, 75 k-points, bands at 5 k-points): 4.5 min on 16 vCPUs (Intel Xeon).", "Our DFT code, r²SCAN single point with band energies (11 atoms, 75 k-points, bands at 4 k-points): 11 s on 4 vCPUs (Intel Xeon).", "Our DFT code, r²SCAN DFPT Γ-point phonons, permittivity and Born charges with their ground state (11 atoms, 75 k-points, further k-points of its own for the field's response): 86 s on 16 vCPUs (AMD EPYC).", "pydefect, finite-size charge corrections, 11 runs: 1 to 3 s each on 4 vCPUs (AMD EPYC), summing to 22 s.", "Its runs, timed or not, include those on the perfect crystal, and the semilocal search for the defect's structures."]}}